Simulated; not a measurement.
{"film": "amorphous In–Ga–Zn oxide (In:Ga:Zn = 1:1:4)", "defect": "one H in an oxygen vacancy", "method": "Plane-wave PAW DFT in VASP 6.6.1, with the potentials In_d, Ga_d_GW, Zn, O and H, at 450 eV, in a periodic amorphous cell of about 72 metal atoms, made self-consistent at the one k-point (¼, ¼, ¼). Each run begins with a rough one in PBEsol, which in a charged cell gives a BRMIX warning, as it starts from neutral atoms. Every run is a single point at a structure that r²SCAN relaxed in our DFT code, in a cell that a learned potential had quenched. A defect's structure is a minimum from a search about one site. It needn't be the lowest there, nor its charge the stable one. The cell has one defect for about 100 O, and a uniform background cancels any charge. Its O are matched to the perfect film's by the least movement, which also names any vacant site, and a distance from the defect is from the nearest of that site and its H. r²SCAN and LAK are meta-GGAs, and HSE06 is a screened hybrid. A shift is a core electron's binding energy, as XPS sees it, less its element's mean in the perfect cell. An initial-state shift has no hole, and is that of the depth of r²SCAN's 1s level, for the metals too. A shift with the hole comes from the cost in total energy of taking an electron from one atom's O 1s, In 3d, Ga 2p or Zn 2p shell and out of the cell, while the valence electrons relax, without spin, and the atoms and the other core electrons are held. That cost less the 1s level's depth is set against its mean over eight O, or two atoms of that metal, drawn at random from the perfect cell, and the difference is added to the initial-state shift. A defect's cell is aligned with the perfect one on the levels of the half of the atoms that lie furthest from the defect. The atoms described are any hydroxyl's O, the nearest metal to any H on metal and, where electrons are trapped, the nearby metal or pair of metals whose spheres gain most s electrons in r²SCAN. Beside an H, those must also match the metals that hold the electrons in our DFT code. If that leaves no O or no metal, the most changed one is added, which is that within 4 Å whose 1s level the defect moves most, up or down. In, Ga and Zn count as bonded to O within 2.65, 2.35 and 2.5 Å, and to H within 2.45, 2.2 and 2.25, and H to O within 1.3.", "film's_making": "The film is modelled by 6 cubic, periodic and stoichiometric cells of 156 atoms, with no surface and no hydrogen of their own. A learned potential cooled each from a melt, at 10 K/ps from 1,900 to 700 K, at no pressure. 2 more of this film's cells were dropped for beginning to crystallise. r²SCAN relaxed the cells to zero pressure, though a cube keeps a shear stress of about 1 GPa, and aged them: it put a vacancy (neutral, and +2) or a proton at each O, or a hydride beside each metal atom, relaxed, undid that and relaxed again, and kept any form that was over 0.04 eV lower with no O–O or metal–metal bond. A wider search can still find lower ones. A sputtered or ALD film isn't made so, and its structure may differ.", "known_errors": "An initial-state shift can have the wrong sign beside a defect: in our first 450 or so defects, r²SCAN's hole added 0.4 to 1.0 eV at a hydroxyl, and took 0.3 to 1.0 eV from a metal with trapped electrons, 0.2 ± 0.1 from a hydride's metal and 0.1 ± 0.2 from an O beside a vacancy. Beside a charged defect that was alone, with no free carriers, the shifts would be roughly 0.2 eV higher for each positive charge and lower for each negative one, which can be 100% of them, and that isn't added. The few drawn atoms leave the zero of the shifts with a hole unsure by about 0.04 eV, or 8% of a shift of 0.5 eV. In five defects' cells, a cutoff of 600 eV or four k-points moved r²SCAN's shifts by at most 0.01 eV, or 2% of their mean size. Between gases, such shifts were within about 5% of those of PySCF with all electrons, though each metal had only two or three gases. No larger cell was tried, and no second code has repeated a film.", "lab_check": "Against hydroxyls' measured O 1s shifts in eight crystalline hydroxides and oxyhydroxides, r²SCAN's were 14% (0.16 eV) off on average, mostly too small, which passes our bar of 25%. LAK's and HSE06's were 12% off. In amorphous InGaZnO₄, ZnGa₂O₄ and ZnAl₂O₄, seven separations of O 1s from a metal's line, less the same in that metal's own oxide, were 92% (0.23 eV) off in r²SCAN, which misses that bar, though the sources themselves scatter by 0.1 to 0.3 eV. The shifts of metal–metal bonds in GaSe and InSe had the right sign and were 33% too small, but are too few for a test. No shift at a vacancy or a hydride was checked.", "series": "XPS shifts: single H atoms in oxygen vacancies in amorphous In–Ga–Zn oxide (In:Ga:Zn = 1:1:4)", "cell": {"name": "cell 6, site 108, from a later search", "atoms_with_no_defect": "In12 Ga12 Zn48 O84", "side_Å": 12.51, "film's_density_g/cm³": 5.7}, "charge": "−1", "hydrogen_is": "H on metal", "metals_about_the_vacant_site_in_the_perfect_film": "InZn2", "atoms_within_4_Å_of_the_defect_or_described_below,_by_their_numbers_in_this_cell,_xyz_in_Å": "the vacant site: -0.01 -1.04 -1.42; H 155: 0.00 0.00 0.00; Zn 70: -1.31 -1.20 -0.56; Zn 45: 0.55 -2.69 -1.63; In 9: -0.36 -0.63 -3.16; In 1: 1.28 -0.72 1.12; Zn 43: -0.97 1.90 0.85; Zn 29: 1.18 1.52 -1.35; O 76: 2.43 0.81 0.04; O 135: -0.46 -2.07 1.44; O 82: -2.53 0.32 -0.48; O 91: -0.53 2.38 -0.96; O 101: 1.40 0.57 -3.03; O 111: 2.22 -2.37 -0.32; O 93: -1.07 0.87 2.51; O 151: 1.95 -2.75 -2.99; O 79: -2.49 -2.79 -0.49; Zn 41: -1.31 -0.98 2.88; Zn 27: -2.11 1.73 -1.88; O 127: -1.90 0.72 -3.54; O 138: 1.73 0.42 2.94; O 74: 0.87 2.99 1.47; O 116: -0.21 -4.52 -1.57; O 85: 0.00 -1.49 -5.00; Ga 16: 3.35 -2.62 -1.83; In 4: 2.74 2.01 1.83; Zn 68: -2.18 -4.28 -1.73; O 128: 2.26 -2.13 2.41", "about_this_form": ["Its H is bonded as at charge +1, and metals nearby trap the two further electrons. Except in Ga-rich films with no In, such forms nearly always lie over their site's form at +1 in HSE06, even with the Fermi level at the conduction edge."], "atoms": [{"line": "O 1s of atom 101", "is": "the most changed O within 4 Å", "neighbours_(and_how_many_O_each_metal_has)": "Ga at 1.85 Å (4 O), Zn at 1.94 Å (4 O), In at 2.13 Å (3 O)", "from_the_defect_Å": 2.68, "in_the_perfect_film": "Ga at 1.90 Å (4 O), Zn at 2.03 Å (4 O), Zn at 2.14 Å (4 O), In at 2.17 Å (4 O)", "moved_from_there_Å": 0.51, "initial-state_shift_in_r²SCAN_eV": -0.36, "of_which_the_change_from_the_perfect_film_eV": -0.82, "shift_with_the_hole_eV": {"r²SCAN": -0.39, "LAK": -0.37, "HSE06": -0.42}}, {"line": "In 3d of atom 1", "is": "the nearest metal to an H on metal", "neighbours": "O at 2.15, 2.19, 2.19, 2.24 and 2.38 Å; H at 1.85 Å; nearest metal Ga at 3.10 Å", "from_the_defect_Å": 1.85, "in_the_perfect_film": "O at 2.07, 2.09, 2.14, 2.23 and 2.28 Å; nearest metal Ga at 3.05 Å", "moved_from_there_Å": 0.22, "initial-state_shift_in_r²SCAN_eV": 0.09, "of_which_the_change_from_the_perfect_film_eV": -0.11, "shift_with_the_hole_eV": {"r²SCAN": -0.13, "LAK": -0.13, "HSE06": -0.13}}, {"line": "In 3d of atom 9", "is": "a metal with a share of the trapped electrons", "neighbours": "O at 2.06, 2.09 and 2.13 Å; nearest metal Zn at 2.72 Å", "from_the_defect_Å": 1.82, "in_the_perfect_film": "O at 2.01, 2.05, 2.07 and 2.17 Å; nearest metal Zn at 2.96 Å", "moved_from_there_Å": 0.53, "s_electrons_gained_in_r²SCAN": 0.1, "initial-state_shift_in_r²SCAN_eV": -0.13, "of_which_the_change_from_the_perfect_film_eV": -0.18, "shift_with_the_hole_eV": {"r²SCAN": -0.56, "LAK": -0.62, "HSE06": -0.56}}], "other_atoms_within_4_Å": {"columns": "the atom (and its neighbours), its distance from the defect in Å, its initial-state shift in r²SCAN, and the change in that from the perfect film, in eV", "rows": ["Zn 70 (3 O and 1 H, was 4 O) 1.57 1.01 1.12", "Zn 45 (3 O, was 4 O) 1.76 1.01 0.86", "Zn 43 (4 O) 2.30 -0.10 -0.17", "Zn 29 (4 O) 2.35 -0.30 -0.33", "O 76 (In2Zn2) 2.56 0.13 -0.30", "O 135 (In3Zn2, was In2Zn2) 2.57 -0.27 -0.36", "O 82 (GaZn2) 2.59 -0.33 -0.05", "O 91 (Zn4) 2.62 -0.57 -0.21", "O 111 (InGa2Zn) 2.83 0.29 0.04", "O 93 (Zn4) 2.86 -0.24 -0.11", "O 151 (GaZn2) 3.04 -0.42 0.06", "O 79 (InZn3) 3.17 0.16 -0.08", "Zn 41 (4 O) 3.31 0.06 -0.07", "Zn 27 (4 O) 3.32 -0.43 0.04", "O 127 (InZn2) 3.34 -0.36 -0.10", "O 138 (In2Zn2) 3.44 -0.37 -0.03", "O 74 (InZn3) 3.45 -0.19 -0.11", "O 116 (Zn4) 3.49 0.51 -0.12", "O 85 (InGaZn) 3.61 -0.45 -0.23", "Ga 16 (4 O) 3.74 0.14 0.09", "In 4 (5 O, was 6 O) 3.86 0.04 -0.02", "Zn 68 (4 O) 3.91 0.23 -0.04", "O 128 (In2GaZn) 3.93 0.01 0.00"]}, "initial-state_shifts_in_r²SCAN_of_the_cell's_83_O": {"mean_change_from_the_perfect_film_of_the_15_within_4_Å_eV": -0.16, "greatest_eV": {"here": 0.55, "at_the_same_sites_in_the_perfect_film": 0.64}, "number_over_+0.8_eV": {"here": 0, "at_the_same_sites_in_the_perfect_film": 0}}, "rough_addition_to_the_shifts_beside_the_defect_if_it_were_alone,_with_no_background_or_free_carriers,_as_a_point_charge_in_the_film's_calculated_static_permittivity_eV": -0.22, "mean_seconds_for_one_hole_on_16_vCPUs,_with_the_last_two_starting_from_r²SCAN's_orbitals": {"the start in PBEsol": 186, "r²SCAN": 292, "LAK": 336, "HSE06": 1922}, "run_times": ["r²SCAN ground state, with core levels and field gradients, in VASP, 2 runs (156 atoms): 409 to 728 s each on 16 vCPUs (Intel Xeon).", "single points with a core hole in r²SCAN, then LAK, then HSE06, in VASP, 3 runs (156 atoms): 2,125 to 3,286 s each on 16 vCPUs (AMD EPYC, Intel Xeon).", "LAK ground state, with core levels and field gradients, in VASP (156 atoms): 691 s on 16 vCPUs (AMD EPYC).", "HSE06 ground state, with core levels and field gradients, in VASP (156 atoms): 3,406 s on 16 vCPUs (Intel Xeon)."]}